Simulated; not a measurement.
{"material": "amorphous Ti₇₂Ta₂₈ oxide", "nominal_atomic_percent": {"O": 68.15, "Ta": 8.92, "Ti": 22.93}, "how_its_cells_were_made": "The learned potential PET-MAD-S 1.6 cooled 6 melts of about 100 atoms (starting temperature 3500 to 4200 K) at 78 to 92 K/ps, with its pressure corrected to DFT's, to 45% of their starting temperature, and then to 300 K in a few ps. VASP, in r²SCAN+rVV10 without spin, then relaxed each glass's atoms and volume at 0 K. Springs kept the hot anions from pairing. So fast a quench leaves more disorder than a real glass has, and the composition may really crystallise or unmix.", "cell": "Number 4 of 6. One cell's values scatter about the glass's.", "atoms_in_the_cell": {"O": 71, "Ta": 10, "Ti": 23}, "structure": {"method": "A learned potential's quench, last relaxed in r²SCAN+rVV10 by our DFT code.", "cubic_cell_side_angstrom": 10.946, "positions_angstrom": {"O": [[1.5, 5.95, 0.96], [7.54, 2.84, 0.42], [10.17, 6.25, 2.59], [2.56, 7.03, 7.18], [2.51, 9.43, 8.0], [6.82, 5.61, 6.69], [0.38, 5.35, 7.56], [7.89, 4.31, 9.04], [8.39, 0.02, 3.3], [0.86, 6.05, 4.61], [8.08, 1.36, 9.11], [6.26, 6.26, 9.67], [5.3, 3.78, 10.1], [0.09, 2.9, 5.8], [4.94, 6.62, 4.05], [0.06, 9.87, 1.83], [8.77, 7.28, 9.91], [6.46, 0.5, 7.0], [9.53, 6.6, 5.95], [4.29, 5.11, 7.78], [6.47, 7.1, 1.68], [6.98, 10.55, 1.29], [10.53, 5.05, 10.28], [10.37, 8.83, 4.08], [6.06, 8.94, 10.55], [3.85, 1.99, 6.67], [10.74, 1.26, 3.82], [10.49, 9.34, 6.66], [9.04, 2.91, 3.0], [1.87, 7.6, 2.73], [1.95, 3.35, 8.26], [5.58, 4.4, 2.04], [2.07, 9.17, 5.07], [5.03, 3.69, 4.95], [9.12, 0.84, 6.05], [9.96, 0.3, 8.32], [7.96, 7.41, 4.23], [1.38, 0.65, 6.91], [2.96, 4.96, 3.09], [0.71, 10.91, 9.96], [2.11, 4.25, 5.9], [0.53, 3.78, 2.6], [7.84, 9.51, 5.97], [1.67, 8.5, 0.04], [4.28, 8.35, 1.62], [9.12, 10.18, 10.69], [4.07, 5.92, 0.66], [3.78, 7.75, 9.99], [3.83, 2.61, 1.82], [8.67, 8.42, 1.6], [7.87, 9.47, 8.49], [6.09, 9.43, 3.82], [3.3, 10.58, 0.08], [2.52, 1.71, 4.31], [2.44, 3.66, 10.93], [9.7, 1.14, 1.06], [8.22, 5.28, 1.06], [5.58, 0.98, 10.31], [2.38, 10.27, 2.6], [7.54, 5.11, 3.54], [9.18, 4.26, 5.41], [6.13, 2.99, 7.79], [10.8, 2.54, 9.99], [6.55, 2.11, 2.78], [4.73, 0.22, 2.14], [4.85, 8.93, 6.29], [0.37, 8.41, 8.84], [7.44, 2.54, 5.29], [1.47, 1.32, 1.5], [5.5, 0.68, 4.77], [1.99, 5.8, 9.33]], "Ta": [[1.1, 5.53, 2.75], [0.04, 4.94, 5.86], [8.41, 6.76, 2.44], [0.55, 10.2, 8.0], [8.78, 5.46, 10.23], [6.07, 4.88, 8.27], [2.07, 7.69, 9.08], [9.36, 2.25, 4.89], [5.73, 2.22, 5.98], [2.11, 2.18, 6.08]], "Ti": [[3.06, 8.64, 6.41], [7.4, 3.51, 2.17], [4.16, 3.99, 0.61], [5.11, 10.53, 0.41], [1.17, 9.16, 3.37], [2.69, 7.34, 1.02], [8.21, 0.06, 7.5], [7.95, 8.93, 10.15], [6.11, 10.04, 5.65], [2.48, 5.02, 7.57], [4.67, 4.84, 3.58], [1.11, 3.93, 9.82], [9.14, 10.27, 1.76], [10.81, 2.07, 2.26], [7.97, 5.72, 5.25], [3.09, 1.17, 2.59], [6.55, 0.29, 2.91], [9.79, 1.07, 10.07], [5.45, 7.94, 2.96], [9.39, 8.46, 5.47], [6.67, 2.35, 9.87], [1.54, 10.48, 0.59], [5.33, 7.21, 10.91]]}}, "density": {"method": "The volume that VASP's r²SCAN+rVV10 gave after the learned potential's quench.", "known_error": "It was 4% from the measured density (root mean square) in 45 oxide glasses and dense films.", "g_per_cm3": 5.12}, "thermal_conductivity": {"method": "Calculated by the harmonic theory of Allen and Feldman, in r²SCAN+rVV10 without spin, by our plane-wave PAW DFT code. That relaxed the cell's atoms again at its volume, to 0.003 eV/Å, and found its force constants by perturbation theory, at 500 eV and Γ. They were interpolated to 4×4×4 wavevectors, with the long-ranged forces of the Born charges. A mode's diffusivity sums its couplings to the others by the heat flux, and we gave that sum's delta function a Gaussian's standard deviation of 1.1 meV, which is four spacings of the lower half of the modes. The modes have Bose–Einstein statistics, and the structure is frozen at every temperature. Anharmonicity, the long free paths of sound waves, any electrons' heat and a film's interfaces are left out.", "known_error": "It usually reads low, and it failed its check on films. For about 55 bulk oxide glasses at room temperature, it gave a median 0.8 of the measured value, and 0.65 to 1.1 for eight in ten. About a quarter of those were measured as diffusivities, which we multiplied by our own heat capacities. For 19 oxide and nitride films the median was 0.8 too, but that range was 0.5 to 1.6, and it predicted the changes between one laboratory's films no better than assuming none. In–Zn and In–Ga–Zn oxides read 0.45 to 0.75, and no oxide of Hf or Zr could be checked. Other temperatures are nearly unchecked, and the cold values can be much lower still, as Si₃N₄'s was at 100 K.", "at_300_k_w_per_m_k": 0.952, "along_x_y_and_z_at_300_k_w_per_m_k": [1.07, 0.935, 0.856], "by_temperature_w_per_m_k": {"100 K": 0.446, "150 K": 0.639, "200 K": 0.778, "250 K": 0.878, "300 K": 0.952, "400 K": 1.05, "500 K": 1.1, "600 K": 1.14}}, "dielectric_response": {"method": "Perturbation theory in r²SCAN+rVV10 by our DFT code, on a shifted 2×2×2 mesh, with the ions' part from the harmonic modes at Γ. One soft mode can dominate that part in a cell.", "known_error": "These weren't themselves checked against measurements. In 356 oxide cells both constants were a median 2% above those of a method in VASP, whose static constant erred by about 25% against measured oxides. That one was 1.6 to 1.8 times too high for five of nine films with much La or Zr, and only 0.4 to 0.6 of the four highest measured constants, those of Nb₂O₅, SrTa₂O₆, LaLuO₃ and a bismuth borate.", "electronic_dielectric_constant": 5.0, "static_dielectric_constant": 27.1, "mean_born_charges_e": {"O": -2.64, "Ta": 6.52, "Ti": 5.32}}, "run_times": ["r²SCAN+rVV10 relaxation, perturbation theory with a field and Allen–Feldman sums in our DFT code (104 atoms): 578 s on 16 vCPUs (AMD EPYC)."]}